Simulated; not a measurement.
{"step": "Al(CH3)BrCl* → AlBrCl* + CH3*", "face": "Al₃Ti(110)", "about": "Part of a network of reactions for the thermal atomic layer deposition of Al3Ti on itself. The slab was cut from the crystal at rev-vdW-DF2's lattice (a = 3.833, c = 8.610 Å), and is 8.1 Å thick, with its lowest 57% of atoms held and Al outermost. In rev-vdW-DF2 it had the lowest surface energy of 23 endings of 9 low-index faces that aren't polar, each in its smallest cell, at chemical potentials midway between those of the film's equilibria with its two neighbouring solids. In rev-vdW-DF2's tests of this slab with Cl, CO and an adatom, a finer k-mesh than the energies' moved an energy of adsorption by up to 0.03 eV (1.9%), a wider cell (where the site was the same) by 0.007 eV (0.5%), and more held layers by 0.07 eV (4.5%), where the percentages are of those energies' mean size.", "method": "Plane-wave PAW DFT in our DFT code. rev-vdW-DF2 made the structures and vibrations, from starts that learned potentials proposed, and r²SCAN+rVV10, optB88-vdW and RPBE are single points on those structures. optB88-vdW is close kin to rev-vdW-DF2, so their agreement shows little, and RPBE has no dispersion, so it binds large fragments too weakly. A star marks what is adsorbed. Each fragment is alone in its cell on a clean face, where a film that grows is crowded and rough. Energies are electronic, with no zero-point energy unless they say so. The slab is Al66Ti18, with its lowest 48 atoms held, in a cell of 1.40 nm² by 25 Å, with a dipole correction. Its k-mesh is 2×2 shifted for structures and 3×3 shifted for energies, which are extrapolated from a Gaussian smearing of 0.2 eV. Each energy had a search for lower electronic states. rev-vdW-DF2's also tested for a magnet, and the other methods have spin only where it found one. Wavenumbers are with the slab held still, so by the reduced mass the stretch of a bond to one of its atoms is too low, by up to about half where that atom is much the lighter. Reactants and products are each at their lowest found, and apart, from runs that aren't among those timed here. Free molecules and solids were relaxed in rev-vdW-DF2 too, in cells and meshes of their own, and each method has one cutoff for them and the slab. Atoms count as bonded within 1.22 times the sum of their covalent radii plus 0.1 Å, and hollows of different stacking aren't told apart.", "search": "The learned potential PET-MAD began 18 scans and 40 guesses with the bonds half made, and refined the lowest, which it also tried at 24 other places. Another learned potential climbed from 32 copies of the lowest tops. DFT tried 3 of the lowest paths, and a lower one may exist. Moves between sites and conformers are taken to be faster than the step. One calculator jumped between all these structures, which is the likely cause of any warning on its trajectory's energy.", "known_errors": ["Against 15 barriers of small molecules on Ru, Rh, Ir and NiAl, derived from measurements (three are those of functionals that match molecular beams, one of them RPBE), the mean absolute error was 0.41 eV (46% of the mean size) in rev-vdW-DF2, 0.50 (55%) in r²SCAN+rVV10, 0.35 (39%) in optB88-vdW and 0.16 (18%) in RPBE. On average rev-vdW-DF2 put the 7 from the gas 0.56 eV (77%) too low, the 5 splittings on the surface 0.29 eV (31%) too low and the 3 recombinations 0.28 eV (22%) too high. In rev-vdW-DF2, 29 differences between them of over 0.2 eV (0.87 on average) were 58% off, and 86% had the right sign. So rev-vdW-DF2 missed our pass mark (0.2 eV and 25%, with differences under 50% off and 85% right in sign). RPBE met it. Trends between faces are barely tested. No measured case had a halogen, a precursor or a large ligand, or was on Mo or a silicide.", "In all 26 whole reactions that were checked against tabulated enthalpies (of metal halides, carbonyls and RuO₄), all four methods put the way from the gaseous precursor to the film too far uphill, by a mean 1.6 to 1.9 eV a molecule (47% to 57% of the mean size). Their spread doesn't show this error, and how it's shared among the steps is unknown.", "A random 162 steps were searched again on PET-MAD alone, about three times as hard and from another seed. In rev-vdW-DF2 its top was over 0.1 eV lower (about 14% of a typical barrier) in 24, and that much higher in 11. Only 10 of the lower ones were converged saddles that lead to the products, and those were at most 0.5 eV lower.", "As a test of the program alone, VASP made r²SCAN+rVV10 single points on the same structures for 1099 steps of smaller fragments without spin. Its barriers differed from our DFT code's by a mean 0.004 eV (0.6% of their mean size), and by at most 0.03."], "outcome": "The top is a saddle that was converged on DFT's forces, with a negative curvature along its mode. DFT relaxations from its two sides gave the structures before and after it. Those could stop at 0.05 eV/Å, so either may be a shelf and no true minimum.", "top_above_the_reactants_eV": {"rev-vdW-DF2": 0.34, "r²SCAN+rVV10": 0.33, "optB88-vdW": 0.35, "RPBE": 0.37, "range": "0.04 eV, 12% of their mean size (0.02 eV without RPBE)"}, "top_above_the_free_molecule_eV": {"rev-vdW-DF2": -1.48, "r²SCAN+rVV10": -1.58, "optB88-vdW": -1.45, "RPBE": -0.59, "range": "0.99 eV, 78% of their mean size (0.13 eV without RPBE)", "signs": "agree"}, "reaction_energy_eV": {"rev-vdW-DF2": 0.34, "r²SCAN+rVV10": 0.4, "optB88-vdW": 0.35, "RPBE": 0.25, "range": "0.15 eV, 45% of their mean size (0.06 eV without RPBE)", "signs": "agree"}, "rates": {"about": "By transition-state theory, at kT/h over the highest in free energy of the top and the two sides, with no tunnelling, diffusion or count of equivalent paths. Where two fragments meet, a constant is per site, and is to be multiplied by both coverages. The adsorbate's atoms vibrate harmonically on a rigid slab, with imaginary modes and those under 50 cm⁻¹ raised to that, which understates the entropy of what is loosely bound.", "°C": [200, 300, 400], "forward": {"rev-vdW-DF2_zero_point_change_to_the_top_eV": -0.01, "rev-vdW-DF2_prefactor_over_the_top_at_300_°C_per_s": "1.5e+12", "log10_rate_constant_per_s": {"rev-vdW-DF2": [8.7, 9.3, 9.7], "r²SCAN+rVV10": [8.7, 9.3, 9.7], "optB88-vdW": [8.5, 9.1, 9.6], "RPBE": [8.3, 9.0, 9.5], "range": [0.4, 0.3, 0.2], "range_without_RPBE": [0.2, 0.2, 0.1]}}, "backward": {"rev-vdW-DF2_zero_point_change_to_the_top_eV": 0.0, "rev-vdW-DF2_prefactor_over_the_top_at_300_°C_per_s": "3.8e+11", "log10_rate_constant_per_s": {"rev-vdW-DF2": [11.6, 11.6, 11.6], "r²SCAN+rVV10": [12.3, 12.2, 12.1], "optB88-vdW": [11.5, 11.5, 11.5], "RPBE": [10.3, 10.5, 10.7], "range": [2.0, 1.7, 1.4], "range_without_RPBE": [0.8, 0.7, 0.6]}}, "from_the_gas": {"about": "Of an ideal gas that is trapped at every collision, and then either leaves or takes this step, on 15 sites a nm².", "collisions_per_site_and_s_at_10_Pa": [6400.0, 5800.0, 5400.0], "log10_chance_per_collision": {"rev-vdW-DF2": [0.0, 0.0, 0.0], "r²SCAN+rVV10": [0.0, 0.0, 0.0], "optB88-vdW": [0.0, 0.0, 0.0], "RPBE": [-0.1, -0.5, -1.0], "range": [0.1, 0.5, 1.0], "range_without_RPBE": [0.0, 0.0, 0.0]}}}, "in_rev-vdW-DF2": {"apart": {"Al(CH3)BrCl*": "Al to 4 Al and 1 Ti; Br to 1 Al; Cl to 1 Al", "AlBrCl*": "Al to 4 Al and 1 Ti; Br to 1 Al; Cl to 1 Al", "CH3*": "C to 1 Al"}, "along_the_path": {"before": {"eV_against_the_top_on_the_structures_mesh": -0.01, "parting_Al1–C3_Å": 2.2, "bonded": "Al to 3 Al and 1 Ti; Br to 1 Al; C to 1 Al"}, "top": {"eV_against_the_top_on_the_structures_mesh": 0.0, "parting_Al1–C3_Å": 2.6, "bonded": "Al to 4 Al and 1 Ti; Br to 1 Al; C to 1 Al"}, "after": {"eV_against_the_top_on_the_structures_mesh": -0.04, "parting_Al1–C3_Å": 3.23, "bonded": "Al to 4 Al and 1 Ti; Br to 1 Al; C to 1 Al"}}, "at_the_top": {"bonds_to_the_slab_Å": {"Al1–Ti(s)": [2.65], "Al1–Al(s)": [2.73, 2.87, 2.96, 3.0], "Br2–Al(s)": [2.62], "C3–Al(s)": [2.07]}, "own_bonds_Å": {"Al1–Br2": 2.48, "C3–H4": 1.1, "C3–H5": 1.1, "C3–H6": 1.11, "Al1–Cl7": 2.19}, "bader_charge_e": -1.31, "bader_charges_e": {"Al1": 1.06, "Br2": -0.8, "C3": -0.79, "H4": 0.01, "H5": 0.01, "H6": 0.02, "Cl7": -0.82}, "work_function_eV": {"clean": 4.3, "with_it": 4.63}, "d_band_centre_of_the_bonded_atoms_when_clean_eV": 1.23, "largest_move_of_a_slab_atom_Å": 0.24, "wavenumbers_cm-1": "71i 29 49 63 102 107 114 146 176 219 299 407 431 573 632 1193 1375 1397 2901 2962 2997", "structure_Å": "Al1 0.00 0.00 1.37; Br2 -1.31 1.68 2.64; C3 -1.52 -1.90 2.30; H4 -0.80 -1.48 3.02; H5 -2.51 -1.51 2.57; H6 -1.51 -2.98 2.53; Cl7 1.63 -0.50 2.74; Ti(s) 0.02 0.11 -1.28; Al(s) -1.40 -2.05 0.24; Al(s) 1.38 2.25 -0.06; Al(s) 1.40 -2.05 -0.07; Al(s) -1.40 2.27 0.09"}}, "notes": ["No barrier was sought between the gas and its adsorbed state.", "In r²SCAN+rVV10 the top lies below the reactants or the products, so the barrier is only the rise to the higher of those."], "run_times": ["a search for a fragment's poses with the learned potential PET-MAD (91 atoms): 524 s on 16 vCPUs (AMD EPYC).", "a search for a step's saddles with the learned potential PET-MAD (91 atoms): 876 s on 16 vCPUs (AMD EPYC).", "rev-vdW-DF2 search for a saddle and its ends in our DFT code, with the learned potential PET-MAD choosing the steps, 2 runs (91 atoms): 320 to 1,003 s each on 16 vCPUs (AMD EPYC, Intel Xeon).", "rev-vdW-DF2 relaxation of a slab in our DFT code (84 atoms): 22 s on 16 vCPUs (AMD EPYC).", "rev-vdW-DF2 single point on a slab in our DFT code, with a search for lower electronic states, 3 runs (84 to 91 atoms): 16 to 381 s each on 16 vCPUs (AMD EPYC, Intel Xeon).", "r²SCAN+rVV10 single point on a slab in our DFT code, with a search for lower electronic states, 2 runs (84 to 91 atoms): 87 to 266 s each on 16 vCPUs (AMD EPYC, Intel Xeon).", "optB88-vdW single point on a slab in our DFT code, with a search for lower electronic states, 2 runs (84 to 91 atoms): 23 to 43 s each on 16 vCPUs (AMD EPYC).", "RPBE single point on a slab in our DFT code, with a search for lower electronic states, 2 runs (84 to 91 atoms): 21 to 68 s each on 16 vCPUs (AMD EPYC, Intel Xeon).", "searches for saddles and their ends with a learned potential, and not DFT (91 atoms): 31 s on one shared H100.", "rev-vdW-DF2 force constants of an adsorbate by finite differences in our DFT code, 2 runs (91 atoms): 263 to 270 s each on 16 vCPUs (AMD EPYC)."]}